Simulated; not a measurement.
{"formula": "CaGa4O7", "space_group": "C2/c", "property": "point defect", "of": {"defect": "N on O's site", "site_is_one_of": [["O", "4e", 0, 0.464, 0.25], ["O", "8f", 0.1136, 0.25, 0.6355], ["O", "8f", 0.1141, 0.0659, 0.0935], ["O", "8f", 0.1929, 0.4384, 0.0801]]}, "method": {"name": "r²SCAN supercell at one k-point, searched from several starting structures in PBEsol, corrected for its size, and set against HSE06's band edges", "program": "VASP 6.6.1, with our DFT code for the band edges and the permittivity, and pydefect 0.10.1 for the correction", "known_error": "Twenty-four acceptors' levels were 0.26 eV from measured ones on average, and mostly too deep; formation energies were 0.5 eV off for Schottky and Frenkel pairs, nearly all in halides, and a like calculation of neutral oxygen vacancies was 0.8 eV off."}, "notes": ["Charges from +3 to −1 were calculated, in a supercell of 96 atoms whose images lie 10.7 Å apart. There, at one mean-value k-point, away from Γ, VASP relaxed 17 defect structures with PBEsol, and then, with r²SCAN, the best at each charge that the defect held. A relaxation stops, often at its first step in the second functional, once it is predicted to gain under 4 meV more in the first or 8 meV in the second, and that gain is counted. One that runs out of steps may have up to 50 meV left. The size correction (after Kumagai and Oba) uses a static permittivity of 7.0 to 15.1 by axis. Of the four sites that O has, only three were calculated.", "Only the nearest neighbours are listed, so longer bonds may be left out.", "The remaining notes are on the crystal's structure and ground state.", "The gap in r²SCAN is typically 20 to 30% too narrow, by our tests."], "caution": "Some of these results are doubtful; see the notes after them.", "structure": {"cell": {"a": 13.113, "b": 9.119, "c": 5.617, "beta": 104.78}, "sites": [["Ca", "4e", 0, 0.2066, 0.25], ["Ga", "8f", 0.121, 0.4365, 0.7447], ["Ga", "8f", 0.16, 0.0852, 0.8134], ["O", "4e", 0, 0.464, 0.25], ["O", "8f", 0.1136, 0.25, 0.6355], ["O", "8f", 0.1141, 0.0659, 0.0935], ["O", "8f", 0.1929, 0.4384, 0.0801]], "relaxed_in": "r²SCAN", "starting_structure": "a measured one from the Crystallography Open Database"}, "values": {"stable_charges": null, "transition_levels": null, "formation_energy_with_fermi_level_at_valence_band_top_eV": null, "formation_energy_with_fermi_level_in_mid_gap_eV": null}, "ground_state": {"method": "r²SCAN", "program": "our DFT code", "energy_above_hull_meV_per_atom": 0, "magnetic_order": "none"}, "notes_on_the_results": {"notes": ["The band edges are HSE06's, by our DFT code, 4.5 eV apart. Aligned by the mean electrostatic potential, HSE06's valence-band top lies 0.79 eV below r²SCAN's, and its conduction-band bottom 0.38 eV above r²SCAN's, whose gap is 3.30 eV with the supercell's settings. Unless it is said below, a deep level stays put while those edges move, so its depth changes by that edge's shift.", "The defect's levels aren't settled, since at a charge of +3 and +2 the whole cell rearranged. Started from the same rearrangement, the perfect supercell gains nothing that matters in PBEsol, so the rearrangement is the defect's own, and reaches too far for this cell.", "The study goes on without counting those runs of the defect, so none of the numbers below is settled. As the Fermi level rises through the gap, the defect's charge goes from +3 to +2, then +1, then 0, then −1. (+3/+2) lies 0.25 eV above the valence-band top and 4.23 eV below the conduction-band bottom. (+2/+1) lies 1.10 eV above the valence-band top and 3.38 eV below the conduction-band bottom. (+1/0) lies 1.51 eV above the valence-band top and 2.97 eV below the conduction-band bottom. (0/−1) lies 2.50 eV above the valence-band top and 1.98 eV below the conduction-band bottom. A missing state could only deepen the acceptor level.", "At a charge of −1, it has 3 Ga at 1.84 to 2.10 Å and 1 Ca at 2.37 Å, where O had 2 Ga at 1.83 Å and 1 Ca at 2.35 Å, and lies 0.4 Å off the site. At a charge of 0, with one unpaired electron and 76% of the atoms' spin on one N, it has 2 Ga at 1.87 Å and 1 Ca at 2.42 Å, where O had 2 Ga at 1.83 Å and 1 Ca at 2.35 Å. At a charge of +1, it has 1 O at 1.55 Å and 2 Ga at 1.91 to 1.94 Å, where O had 2 Ga at 1.83 Å and 1 Ca at 2.35 Å (of which 1 Ca is now 2.55 Å away), and lies 0.6 Å off the site, and one O atom has moved 0.7 Å towards the defect's site. At a charge of +2, with one unpaired electron and 90% of the atoms' spin on one N and one O, it has 1 O at 1.37 Å and 2 Ga at 1.95 to 2.01 Å, where O had 2 Ga at 1.83 Å and 1 Ca at 2.35 Å (of which 1 Ca is now 2.98 Å away), and lies 0.9 Å off the site, and one O atom has moved 0.8 Å towards the defect's site. At a charge of +3, it has 1 O at 1.27 Å, where O had 2 Ga at 1.83 Å and 1 Ca at 2.35 Å (of which 1 Ca is now 3.50 Å away and 2 Ga are now 2.14 Å away), and lies 1.0 Å off the site, and one O atom has moved 0.9 Å towards the defect's site.", "Formation energy, not settled: 2.42 eV with the Fermi level in mid-gap (−0.44 eV at the valence-band top and 0.44 eV at the conduction-band bottom), under the conditions of growth that favour the defect most, with chemical potentials, counted from the elements at 0 K, of −1.03 eV for N and −3.30 eV for O, in equilibrium with N₂ gas at 1000 K and 1 bar, solid CaGa₂O₄ from the Materials Project and solid GaN from the Materials Project. Where the energy is below zero, the defect would form until it had moved the Fermi level.", "At a charge of −1 the defect can capture a hole from the valence-band top, which frees 2.50 eV. Its luminescence isn't settled, since its levels aren't, so these numbers are only for information. The atoms then move, by 6.2 amu^½ Å in mass-weighted distance, and give 1.43 eV to phonons, so the emission peaks at 1.07 eV. Of that relaxation, 0.35 eV is the correction for the cell's size, mostly for the ions' polarisation beyond it. The motion and its forces are only those within the cell. By the forces that set off that motion, the phonons' mean energy is 42 meV, and so the Huang–Rhys factor is 34. That makes the band 0.58 eV wide at half its height in the cold, and 0.71 eV at 300 K. The two states' parabolas cross 0.20 eV up, which is the classical barrier to capture without light. Any error in HSE06's gap passes into these energies.", "At a charge of +3 and +2 at least one starting structure didn't settle, or rearranged the whole cell, and is left out. It didn't settle on every site, so a lower one may have been missed. That near the valence-band top, and at so high a charge, (+3/+2) may not lie in the gap at all, given the error of the correction for the cell's size.", "These further numbers aren't settled. States at a charge of +3 and +2 aren't counted, since the whole cell rearranged. If they are counted, then by r²SCAN's own states, at +3, +2, +1, 0 and −1, (+3/+2) lies 0.25 eV above the valence-band top, and (+2/+1) lies 1.12 eV above the valence-band top."]}, "run_times": {"this_property": ["Our DFT code, r²SCAN single point (24 atoms, 32 k-points): 11 s on 4 vCPUs (Intel Xeon 6975P-C).", "Our DFT code, HSE06 single point with band energies (24 atoms, 24 k-points, bands at 1 k-point): 82 s on 16 vCPUs (AMD EPYC).", "Our DFT code, r²SCAN single point with band energies (24 atoms, 60 k-points, bands at 4 k-points): 18 s on 4 vCPUs (Intel Xeon 6975P-C).", "Our DFT code, r²SCAN DFPT Γ-point phonons, permittivity and Born charges with their ground state (24 atoms, 32 k-points, further k-points of its own for the field's response): 77 s on 16 vCPUs (AMD EPYC).", "pydefect, finite-size charge corrections, 21 runs: 2 to 3 s each on 4 vCPUs (AMD EPYC), summing to 50 s.", "Its runs, timed or not, include those on the perfect crystal, and any on an element, but not those behind its hull of competing phases."]}}